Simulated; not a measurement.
{"formula": "LiPaICl4", "space_group": "C2/m", "property": "band gap", "method": {"name": "HSE06, without phonons or spin–orbit coupling", "program": "dft", "known_error": "We have no test on such magnets, and in our tests on four magnetic dioxides of actinides HSE06 missed the measured gap by 0.3 eV on average."}, "notes": ["Whether the gap is direct is judged in the zone of the magnetic cell, which is twice as large as the crystal's primitive cell and folds its bands.", "Spin–orbit coupling, which is left out, splits a partly filled f shell, and may change this gap markedly.", "The remaining notes are on the crystal's structure and ground state.", "Few compounds of Pa have been made, so a missing competing phase is likelier than usual.", "A partly filled 5f shell has several states in r²SCAN, and a calculation can end in one that is up to 0.1 eV per atom above the lowest, with another gap and another ranking of the magnetic orders.", "r²SCAN puts the filled 5f levels of protactinium too high and the empty ones too low, so the real gap may be much wider than r²SCAN's, as it was by 1.5 to 2 eV in our tests of three dioxides.", "r²SCAN+rVV10 can choose the wrong magnetic order, or give one to a crystal that really has none."], "caution": "The crystal's structure or ground state is in some doubt; see the notes after the results.", "structure": {"cell": {"a": 12.243, "b": 8.565, "c": 7.996, "beta": 100.71}, "sites": [["Li", "4i", 0.1226, 0, 0.3341], ["Pa", "4i", 0.2834, 0, 0.8898], ["I", "4i", 0.4665, 0, 0.2172], ["Cl", "4i", 0.0674, 0, 0.7698], ["Cl", "4i", 0.272, 0, 0.5551], ["Cl", "8j", 0.1864, 0.188, 0.1438]], "relaxed_in": "r²SCAN+rVV10", "starting_structure": "a calculated one from the Alexandria database"}, "values": {"band_gap_eV": 3.01, "gap_type": "direct", "least_direct_gap_eV": 3.01, "band_gap_with_spin_orbit_eV": null}, "ground_state": {"method": "r²SCAN+rVV10", "program": "dft", "energy_above_hull_meV_per_atom": 67, "band_gap_eV": 0.92, "band_gap_with_spin_orbit_eV": 0.77, "magnetic_order": "antiferromagnetic"}, "notes_on_the_results": {"notes": ["HSE06 with spin–orbit coupling isn't set up here for magnets. The change that the coupling makes in r²SCAN+rVV10 would leave a gap of 2.86 eV, but what it does to this partly filled shell there needn't hold in HSE06.", "The remaining notes are on the crystal's structure and ground state.", "The crystal's relaxation moved far from the starting structure.", "The ground state's moments on protactinium are the spins alone, without the orbital moments that spin–orbit coupling brings. The real moments on protactinium, and their order, may be quite different, or they may vanish.", "In its magnetic order, a distortion shifts atoms by up to 0.09 Å, which is averaged out in the structure that is given."]}, "run_times": {"this_property": ["HSE06 single point with band energies, 2 runs (28 atoms, 12 k-points, bands at 7 k-points, spin-polarised): 19 to 28 min each on 32 vCPUs.", "PBEsol+U single point, 2 runs (28 atoms, 4 k-points, spin-polarised): 77 s to 2.4 min each on 4 vCPUs (Intel Xeon).", "PBEsol+U search for the lowest filling of the orbitals (28 atoms, 4 k-points, spin-polarised, light settings): 3.1 min on 4 vCPUs (Intel Xeon).", "Together these used 26 vCPU-hours."]}}